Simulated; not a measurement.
{"formula": "BeO", "space_group": "P6_3mc", "property": "the electronic and static permittivities, Born charges and optical vibrations at Γ", "method": {"name": "a repeat of the dielectric response, starting from the crystal as relaxed in r²SCAN", "program": "VASP 6.6.1", "run_in": "r²SCAN", "the_first_calculation_was_run_in": "r²SCAN", "as_run": ["VASP calculated the response to a field from finite fields, and the vibrations at Γ from displacements in r²SCAN, for the crystal as our DFT code relaxed it."], "by_quantity": ["birefringence: r²SCAN, of the electrons alone, at long wavelengths; in size", "refractive index: r²SCAN, of the electrons alone, at long wavelengths"], "the_first_calculation_in_general": "Perturbation theory gives the electronic permittivity and, except in most magnets, the Born charges. Where it can't take the ground state's functional, another stands in. Harmonic vibrations give the ions' part. Against measurements, r²SCAN's electronic permittivity was typically 5% off (HSE06's 2%), at worst 31% high or 66% low, and the top frequency 3%. Across 120 crystals, r²SCAN's static permittivity was typically 4% off below 20, and 21% above. Our DFT code gives the electrons' response and force constants. A repeat uses VASP. Our own scripts take slopes where runs give only forces or Berry phases, impose symmetry and sum rules, find the modes, and apply Gonze and Lee's formulas.", "caveats": ["VASP's response to a field is on a fixed k-mesh, and unlike our DFT code's has no test of its own error."]}, "notes": ["VASP calculated the response to a field from finite fields, and the vibrations at Γ from displacements in r²SCAN, for the crystal as our DFT code relaxed it.", "VASP's response to a field is on a fixed k-mesh, and unlike our DFT code's has no test of its own error. We set its finite fields up to 2.5 times as strong as those from which VASP warns of tunnelling."], "values": {"electronic_permittivity": 2.95, "static_permittivity": 7.3, "refractive_index": 1.718, "birefringence": 0.017, "lowest_optical_vibration_at_Γ_in_cm⁻¹": 339, "highest_vibration_at_Γ_without_the_longitudinal_shift_in_cm⁻¹": 891, "highest_vibration_at_Γ_with_the_longitudinal_shift_in_cm⁻¹": 1106}, "structure": {"cell": {"a": 2.69, "c": 4.37}, "sites": [["Be", "2b", "1/3", "2/3", 0], ["O", "2b", "1/3", "2/3", 0.3777]], "relaxed_in": "r²SCAN", "starting_structure": "a measured one from the Crystallography Open Database"}, "notes_on_the_results": {"notes": ["Electronic permittivity ε∞, with the ions held: 2.93 in the plane of a and b and 2.99 along c, with a mean of 2.95. Well below the gap and above the vibrations, the mean gives a refractive index of 1.718, and the birefringence is 0.017, with the higher index for a field along c.", "Born charges in e, as means over directions: Be +1.85, O −1.85. For a shift and a field along c they are +1.89 and −1.89.", "Static permittivity, with the ions free and the cell held: 7.04 in the plane of a and b and 7.90 along c, with a mean of 7.32. Of the 4.37 that the ions add to the mean, 2.73 comes from the vibration at 714 cm⁻¹ (kinetic energy 64% Be and 36% O) and 1.64 from that at 673 cm⁻¹ (64% Be and 36% O). The polar vibrations' mean frequency, weighted by what each adds and taken over inverse squares, is 698 cm⁻¹.", "Optical vibrations at Γ, without the longitudinal shift, in cm⁻¹: 339 (×2), 673*, 674 (×2), 714* (×2), 719, 891. Those marked * are infrared-active. The lowest one's kinetic energy is 67% O and 33% Be, and the highest one's 93% Be. With the field that a long polar wave brings, the highest frequency in any direction is 1106 cm⁻¹, and that vibration's kinetic energy is 64% Be and 36% O."]}, "run_times": {"this_calculation": ["VASP, r²SCAN finite-field permittivity and Born charges with their ground state (4 atoms, 245 k-points): 5.1 min on 16 vCPUs (AMD EPYC).", "VASP, r²SCAN forces in one displaced cell for Γ phonons, 4 runs (4 atoms, 486 k-points): 12 to 30 s each on 16 vCPUs (AMD EPYC), summing to 72 s.", "Together these used 1.7 vCPU-hours."]}}